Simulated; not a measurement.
{"reaction": "AlMe2Cl(OH2) → AlMe2Cl + H2O", "what": "Loss of OH2 from aquachlorodimethylaluminium as a neutral molecule, in the gas", "ligands": {"Me": "methyl", "OH2": "aqua"}, "about": "Each species is calculated as one uncharged molecule in vacuum, in its lowest form found, whatever its form in a real solid, liquid or vapour. Molecules are chosen to fill series, and some have never been made.", "series": ["Loss of L from AlMe2ClL as a neutral molecule, in the gas"], "method": {"program": "The DFT code, in Gaussian basis sets, with all electrons and scalar relativity (X2C).", "structures": "Shapes, conformers and spins were searched with the learned potential OrbMol-v2. The lowest few of each spin were then relaxed in PBE0-D3(BJ), which also gave the harmonic vibrations. That used x2c-TZVPPall on C and H, and the energies' basis on other atoms.", "energies": "Single points on those structures, each with a search for lower electronic states, in x2c-TZVPPall (quadruple zeta from K on) with added diffuse functions, and with no counterpoise correction. Open shells are unrestricted, and so is a singlet where that lowers it. Each species has the spin that is lowest in ωB97M-V, which is the main method. ωB97M(2) is a double hybrid.", "CCSD(T)": "On restricted Hartree–Fock orbitals, in x2c-TZVPPall, plus MP2's change on going to x2c-QZVPPall with added diffuse functions. Hf to Hg instead have cc-pwCVTZ-PP and cc-pwCVQZ-PP, with core potentials. The valence is correlated, with any shells just under it, and the rest is frozen. It isn't extrapolated to a complete basis.", "thermal_terms": "An ideal gas at 1 bar, of rigid rotors with PBE0-D3(BJ)'s unscaled harmonic vibrations. The entropy of modes under about 100 cm⁻¹ is damped by Grimme's formula. Only one conformer counts, so entropies and free energies of floppy molecules are rough. All the methods share these terms, and the spin–orbit shift.", "charges_and_bond_orders": "Intrinsic charges and spin populations come from the DFT code's own form of intrinsic atomic orbitals, and bond orders are Wiberg–Mayer indices in similar orbitals.", "spin_orbit_coupling": "Only degenerate radicals' first-order lowering is counted, from their PBE0 orbitals, or for a free atom from the DFT code's built-in PBE atom."}, "check_against_measurements": "On 25 measured binding enthalpies of neutral ligands (mostly CO on transition metals, and amines and ethers on group 13), ωB97M-V is off by a mean of 13 kJ/mol (12%), and misses the marks that were set beforehand. Its changes between like molecules are 52% off, and 23 of the 27 clear ones have the right sign. The other methods' mean errors are PBE0-D3(BJ) 14% (a miss), r²SCAN-D4 17% (a miss), ωB97M(2) 27% (a miss), CCSD(T) 9.9% on 18. CCSD(T)'s leaves out 2 cases with a free Cu atom or opposed spins, withheld by a rule made after this check showed that such values can be far off.", "check_of_the_search": "Of 139 random reactions that were searched again, with 2.5 times the effort and other random starts, 0 of 263 species and 2 of 32 saddles came out over 4 kJ/mol lower. The largest fall in a barrier was 41 kJ/mol (13%). The reaction enthalpies moved by a mean of 0.1 kJ/mol (0.04%). That leaves out 1 whose repeat hadn't ended.", "products_less_reactants": {"enthalpy_at_298_K_kJ_per_mol": {"ωB97M-V": 81.1, "PBE0-D3(BJ)": 80.2, "r²SCAN-D4": 84.0, "ωB97M(2)": 79.3, "CCSD(T)": 80.0}, "agreement": "The 5 values agree on its sign. They span 5 kJ/mol, or 6% of ωB97M-V's.", "its_parts_kJ_per_mol": {"ωB97M-V electronic energy": 88.2, "spin–orbit shift": 0.0, "PBE0-D3(BJ) zero-point energy": -10.8, "heating to 298 K": 3.7}, "PBE0-D3(BJ)_entropy_at_298_K_J_per_mol_K": 136, "ωB97M-V_Gibbs_energy_at_1_bar_kJ_per_mol": {"298 K": 40, "500 K": 14, "700 K": -12}, "D3(BJ)_dispersion's_part_of_PBE0's_value_kJ_per_mol": 6.9}, "the_broken_bond_in_PBE0-D3(BJ)": {"ligand": "OH2", "distances_Å": {"Al–O": 2.018}, "bond_order": 0.32, "relaxed_force_constant_N_per_m": 85, "ligand's_intrinsic_charge_e": 0.17, "ligand's_Bader_charge_e": -0.01, "electronic_energy_to_part_the_unrelaxed_fragments_kJ_per_mol": 105, "their_relaxation_afterwards_kJ_per_mol": {"the rest": -17, "the ligand": -1}}, "ceilings_on_the_rate": {"method": "A rough ceiling, as no path was searched: the equilibrium constant, times the rate at which the two products would rejoin if every collision of hard spheres 5 Å across did so, and at most kT/h. A barrier to rejoining, a change of spin or the need to line up makes the real rate lower, perhaps by powers of ten. It's the forward rate alone, in the high-pressure limit, so a small molecule at a reactor's pressure can be far slower, and a surface far faster. The rates aren't checked against measurements, and an error of 10 kJ/mol changes one 8-fold at 300 °C. The methods share their entropies, whose error can be tenfold too, and isn't in the spread.", "200 °C": {"log10_of_the_rate_per_s": {"ωB97M-V": 8.1, "PBE0-D3(BJ)": 8.2, "r²SCAN-D4": 7.8, "ωB97M(2)": 8.3, "CCSD(T)": 8.2}, "spread_across_methods_in_powers_of_ten": 0.5, "in_ωB97M-V": {"set_by": "the products' parting", "ΔH_kJ_per_mol": 79, "log10_of_the_prefactor_of_exp(−ΔH/RT)_per_s": 16.9}}, "300 °C": {"log10_of_the_rate_per_s": {"ωB97M-V": 9.6, "PBE0-D3(BJ)": 9.6, "r²SCAN-D4": 9.3, "ωB97M(2)": 9.7, "CCSD(T)": 9.7}, "spread_across_methods_in_powers_of_ten": 0.4, "in_ωB97M-V": {"set_by": "the products' parting", "ΔH_kJ_per_mol": 78, "log10_of_the_prefactor_of_exp(−ΔH/RT)_per_s": 16.7}}, "400 °C": {"log10_of_the_rate_per_s": {"ωB97M-V": 10.6, "PBE0-D3(BJ)": 10.6, "r²SCAN-D4": 10.3, "ωB97M(2)": 10.7, "CCSD(T)": 10.6}, "spread_across_methods_in_powers_of_ten": 0.4, "in_ωB97M-V": {"set_by": "the products' parting", "ΔH_kJ_per_mol": 77, "log10_of_the_prefactor_of_exp(−ΔH/RT)_per_s": 16.5}}}, "species": [{"species": "AlMe2Cl(OH2)", "name": "aquachlorodimethylaluminium", "formula": "C2H8AlClO", "spin": "singlet", "starts_relaxed": {"by the learned potential": 40, "by DFT, until clearly higher": 2}, "in_PBE0-D3(BJ)": {"bonds_to_the_centre": [{"ligand": "Me", "count": 1, "distances_Å": {"Al–C": 1.957}, "bond_order": 0.79, "relaxed_force_constant_N_per_m": 226, "ligand's_intrinsic_charge_e": -0.42}, {"ligand": "Me", "count": 1, "distances_Å": {"Al–C": 1.947}, "bond_order": 0.8, "relaxed_force_constant_N_per_m": 235, "ligand's_intrinsic_charge_e": -0.4}, {"ligand": "Cl", "count": 1, "distances_Å": {"Al–Cl": 2.173}, "bond_order": 0.8, "relaxed_force_constant_N_per_m": 170, "ligand's_intrinsic_charge_e": -0.46}, {"ligand": "OH2", "count": 1, "distances_Å": {"Al–O": 2.018}, "bond_order": 0.32, "relaxed_force_constant_N_per_m": 85, "ligand's_intrinsic_charge_e": 0.17}], "angles_degrees": {"C–Al–C": [123], "C–Al–Cl": [114, 115], "C–Al–O": [100, 105], "Cl–Al–O": [91]}, "centre's_charge_e": {"intrinsic": 1.1, "Bader": 2.37}, "dipole_moment_D": 4.08, "highest_filled_level_eV": -7.37, "orbital_gap_eV": 6.36, "zero_point_energy_kJ_per_mol": 257.4, "entropy_at_298_K_J_per_mol_K": 402, "strongest_harmonic_infrared_bands_[cm⁻¹,km/mol]": [[514, 246], [701, 98], [728, 122], [750, 184], [3883, 136]], "atoms_Å": "Al 0.000 0.000 0.000; C 1.590 -0.913 -0.684; H 2.209 -0.271 -1.318; H 1.339 -1.812 -1.255; H 2.229 -1.241 0.142; C -1.406 -0.904 0.999; H -1.073 -1.144 2.013; H -2.302 -0.285 1.096; H -1.701 -1.846 0.527; Cl 0.305 2.079 0.554; O -0.870 0.563 -1.732; H -0.888 1.529 -1.673; H -0.350 0.337 -2.509"}}, {"species": "AlMe2Cl", "name": "chlorodimethylaluminium (DMAC)", "formula": "C2H6AlCl", "spin": "singlet", "starts_relaxed": {"by the learned potential": 16, "by DFT, until clearly higher": 1}, "in_PBE0-D3(BJ)": {"bonds_to_the_centre": [{"ligand": "Me", "count": 2, "distances_Å": {"Al–C": 1.941}, "bond_order": 0.83, "relaxed_force_constant_N_per_m": 238, "ligand's_intrinsic_charge_e": -0.37}, {"ligand": "Cl", "count": 1, "distances_Å": {"Al–Cl": 2.114}, "bond_order": 0.94, "relaxed_force_constant_N_per_m": 235, "ligand's_intrinsic_charge_e": -0.39}], "angles_degrees": {"C–Al–C": [128], "C–Al–Cl": [116]}, "centre's_charge_e": {"intrinsic": 1.14, "Bader": 2.31}, "dipole_moment_D": 2.12, "highest_filled_level_eV": -7.92, "orbital_gap_eV": 7.22, "zero_point_energy_kJ_per_mol": 189.9, "entropy_at_298_K_J_per_mol_K": 350, "strongest_harmonic_infrared_bands_[cm⁻¹,km/mol]": [[454, 36], [693, 64], [722, 99], [748, 165], [1220, 48]], "atoms_Å": "Al 0.000 0.000 0.000; C -1.931 0.052 -0.186; H -2.400 -0.671 0.487; H -2.225 -0.234 -1.200; H -2.353 1.036 0.026; C 1.180 1.457 0.505; H 0.649 2.398 0.658; H 1.944 1.617 -0.261; H 1.714 1.215 1.428; Cl 0.928 -1.859 -0.391"}}, {"species": "H2O", "name": "water", "formula": "H2O", "smiles": "O", "spin": "singlet"}], "run_times": ["search over shapes, conformers and spins, with the learned potential OrbMol-v2, 3 runs (3 to 13 atoms): 13 to 116 s each on 4 vCPUs (AMD EPYC).", "PBE0-D3(BJ) relaxations and vibrations, in the DFT code, 3 runs (3 to 13 atoms): 7 to 149 s each on 4 vCPUs (AMD EPYC).", "single points in four functionals, with PBE0's charges and bond orders, in the DFT code, 3 runs (3 to 13 atoms): 13 to 70 s each on 4 vCPUs (AMD EPYC).", "CCSD(T) in a triple-zeta basis, and MP2 in a quadruple-zeta one, in the DFT code (13 atoms): 35 s on 16 vCPUs (AMD EPYC).", "CCSD(T) in a triple-zeta basis, and MP2 in a quadruple-zeta one, in the DFT code (10 atoms): 15 s on 8 vCPUs (AMD EPYC).", "CCSD(T) in a triple-zeta basis, and MP2 in a quadruple-zeta one, in the DFT code (3 atoms): 3 s on 4 vCPUs (AMD EPYC).", "PBE0-D3(BJ) single points of the two unrelaxed fragments, in the DFT code (10 atoms): 6 s on 4 vCPUs (AMD EPYC)."]}